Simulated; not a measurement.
{"formula": "Ba5Mg19Si12", "space_group": "P-62m", "property": "electric field gradients and quadrupole couplings", "method": {"name": "r²SCAN", "program": "dft", "known_error": "In our tests on 74 crystals, 83 quadrupole couplings of various elements lay typically 10% from the measured ones, and within 25% four times in five, though small ones can be far off."}, "notes": ["The gradients are for atoms at rest. Vzz is the tensor's principal value of largest size. A coupling is the size of eQVzz/h, for the isotope's tabulated quadrupole moment Q (Stone, IAEA, INDC(NDS)-0833, 2021). A site's number counts its element's sites in the structure's order."], "caution": "The crystal's structure or ground state is in some doubt; see the notes after the results.", "structure": {"cell": {"a": 14.66, "c": 4.478}, "sites": [["Ba", "2c", "1/3", "2/3", 0], ["Ba", "3g", 0.1898, 0, 0.5], ["Mg", "1a", 0, 0, 0], ["Mg", "3f", 0.5583, 0, 0], ["Mg", "3g", 0.7191, 0, 0.5], ["Mg", "6j", 0.1753, 0.8002, 0], ["Mg", "6k", 0.1233, 0.485, 0.5], ["Si", "3f", 0.3717, 0, 0], ["Si", "3f", 0.8233, 0, 0], ["Si", "6k", 0.1673, 0.6897, 0.5]], "relaxed_in": "r²SCAN", "starting_structure": "a guess, made by putting other elements into another crystal's structure, and relaxing or resizing it with learned potentials"}, "values": {"sites": {"Ba1": {"Vzz_1e21_V_per_m2": -7.44, "asymmetry": 0.0, "isotope": "137Ba", "quadrupole_coupling_size_MHz": 42.4, "highest_NQR_line_MHz": 21.2}, "Ba2": {"Vzz_1e21_V_per_m2": -5.72, "asymmetry": 0.25, "isotope": "137Ba", "quadrupole_coupling_size_MHz": 32.7, "highest_NQR_line_MHz": 16.5}, "Mg1": {"Vzz_1e21_V_per_m2": 4.03, "asymmetry": 0.0, "Vzz_axis": "along c", "isotope": "25Mg", "quadrupole_coupling_size_MHz": 19.4, "highest_NQR_line_MHz": 5.82}, "Mg2": {"Vzz_1e21_V_per_m2": -0.82, "asymmetry": 0.0, "Vzz_axis": "at right angles to c (towards a neighbouring Si)", "isotope": "25Mg", "quadrupole_coupling_size_MHz": 3.95, "highest_NQR_line_MHz": 1.19}, "Mg3": {"Vzz_1e21_V_per_m2": 0.1, "asymmetry": 0.77, "Vzz_axis": "along c", "isotope": "25Mg", "quadrupole_coupling_size_MHz": 0.494, "highest_NQR_line_MHz": 0.136}, "Mg4": {"Vzz_1e21_V_per_m2": 0.59, "asymmetry": 0.01, "Vzz_axis": "at right angles to c (towards a neighbouring Si)", "isotope": "25Mg", "quadrupole_coupling_size_MHz": 2.82, "highest_NQR_line_MHz": 0.846}, "Mg5": {"Vzz_1e21_V_per_m2": 0.56, "asymmetry": 0.3, "Vzz_axis": "along c", "isotope": "25Mg", "quadrupole_coupling_size_MHz": 2.71, "highest_NQR_line_MHz": 0.798}, "Si1": {"Vzz_1e21_V_per_m2": 1.23, "asymmetry": 0.55}, "Si2": {"Vzz_1e21_V_per_m2": -0.6, "asymmetry": 0.76}, "Si3": {"Vzz_1e21_V_per_m2": -1.67, "asymmetry": 0.74}}}, "ground_state": {"method": "r²SCAN", "program": "dft", "energy_above_hull_meV_per_atom": 0, "magnetic_order": "none"}, "notes_on_the_results": {"notes": ["At Ba1, Ba2, Si1, Si2 and Si3, a coarser mesh of k-points may change the gradient by up to a quarter, or by 0.04 × 10²¹ V/m² where it is small.", "The remaining notes are on the crystal's structure and ground state.", "The ground state's bands, in r²SCAN, touch or overlap only slightly, and that functional can close a real gap."]}, "run_times": {"this_property": ["r²SCAN single point with electric field gradients, 2 runs (36 atoms): 34 s (81 k-points) and 36 s (192 k-points) on 16 vCPUs (Intel Xeon)."]}}